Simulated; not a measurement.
{"formula": "Fe2B", "space_group": "I4/mcm", "property": "electric field gradients and quadrupole couplings", "method": {"name": "r²SCAN", "program": "dft", "known_error": "In our tests on 74 crystals, none a known magnet or with a U, 83 quadrupole couplings lay typically 10% from the measured ones, but small ones can be far off, and in four salts with nearly degenerate d orbitals Fe's Mössbauer splittings were mostly 1.6 to 3 times too large."}, "notes": ["The gradients are for atoms at rest. Vzz is the tensor's principal value of largest size. A coupling is the size of eQVzz/h, for the isotope's tabulated quadrupole moment Q (Stone, IAEA, INDC(NDS)-0833, 2021).", "The gradients are those of the magnetic state, whose order, uneven filling of the orbitals or slight distortion can give a site a gradient or an asymmetry that the structure's symmetry forbids. Where it makes a site's atoms differ, the largest is given. An NQR line leaves out the hyperfine field of that order, which would split it.", "The remaining notes are on the crystal's structure and ground state.", "r²SCAN can give a metal moments that are too large, or that the real one lacks, and can choose the wrong order."], "caution": "Some of these results are doubtful; see the notes after them.", "values": {"sites": {"Fe": {"Vzz_1e21_V_per_m2": 2.59, "asymmetry": 0.07}, "B": {"Vzz_1e21_V_per_m2": 0.92, "asymmetry": 0.0, "Vzz_axis": "along c (towards a neighbouring B)", "isotope": "11B", "quadrupole_coupling_size_MHz": 0.903, "highest_NQR_line_MHz": 0.451}}}, "structure": {"cell": {"a": 5.095, "c": 4.231}, "sites": [["Fe", "8h", 0.1676, 0.6676, 0], ["B", "4a", 0, 0, 0.25]], "relaxed_in": "r²SCAN", "starting_structure": "a measured one from the Crystallography Open Database"}, "ground_state": {"method": "r²SCAN", "program": "dft", "energy_above_hull_meV_per_atom": 0, "magnetic_order": "ferromagnetic"}, "notes_on_the_results": {"notes": ["By Löwdin's projections, B's p orbital along the axis of Vzz holds 0.81 electrons, and the two across it 1.04 each on average. These counts move charge from anions to cations, so they compare only between sites with like neighbours, and to about 0.03 electron. They can explain a change of tens of percent in a gradient, but no smaller one.", "At Fe, a coarser mesh of k-points may change the gradient by up to a quarter, or by 0.04 × 10²¹ V/m² where it is small.", "The remaining notes are on the crystal's structure and ground state.", "Learned potentials relaxed some other structures of this formula and put them higher, and DFT didn't calculate them, so one may still be lower."]}, "run_times": {"this_property": ["r²SCAN single point with electric field gradients, 2 runs (6 atoms, spin-polarised): 18 s (15×15×15 k-mesh) and 53 s (20×20×20 k-mesh) on 16 vCPUs.", "r²SCAN single point (6 atoms, 12×12×12 k-mesh, spin-polarised): 24 s on 4 vCPUs (AMD EPYC).", "Together these used 21 vCPU-minutes."]}}